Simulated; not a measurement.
{"fragment": "SiH2N(CH3)2", "formula": "SiC2H8N", "face": "Ti₅Si₃(0001)", "about": "Part of a network of reactions for the thermal atomic layer deposition of Ti5Si3 on itself. The slab was cut from the crystal at rev-vdW-DF2's lattice (a = 7.444, c = 5.105 Å), and is 7.7 Å thick, with its lowest 53% of atoms held and Si and Ti outermost. In rev-vdW-DF2 it had the lowest surface energy of 13 endings of 3 low-index faces that aren't polar, each in its smallest cell, at chemical potentials midway between those of the film's equilibria with its two neighbouring solids. It's a magnet in rev-vdW-DF2, with up to 0.3 μB on an atom, and the learned potentials that proposed its structures take no spin. In rev-vdW-DF2's tests of this slab with Cl, CO and an adatom, a finer k-mesh than the energies' moved an energy of adsorption by up to 0.005 eV (0.2%), and more held layers by 0.08 eV (3.8%), where the percentages are of those energies' mean size. The moments lie in the slab's held underside, and the calculated crystal has none. They vary by a few μB a cell with the method and the k-mesh, at little cost in energy. r²SCAN+rVV10 would make the clean slab a stronger magnet, and 10 meV an atom lower than without spin, but that state isn't used.", "method": "Plane-wave PAW DFT. rev-vdW-DF2 made the structures and vibrations, from starts that learned potentials proposed, and r²SCAN+rVV10, optB88-vdW and RPBE are single points on those structures. optB88-vdW is close kin to rev-vdW-DF2, so their agreement shows little, and RPBE has no dispersion, so it binds large fragments too weakly. A star marks what is adsorbed. Each fragment is alone in its cell on a clean face, where a film that grows is crowded and rough. Energies are electronic, with no zero-point energy unless they say so. The slab is Ti54Si36, with its lowest 48 atoms held, in a cell of 1.44 nm² by 25 Å, with a dipole correction. Its k-mesh is 2×2 shifted for structures and 3×3 shifted for energies, which are extrapolated from a Gaussian smearing of 0.2 eV. Each energy had a search for lower electronic states. rev-vdW-DF2's also tested for a magnet, and the other methods have spin only where it found one. Free molecules and solids were relaxed in rev-vdW-DF2 too, in cells and meshes of their own, and each method has one cutoff for them and the slab. Atoms count as bonded within 1.22 times the sum of their covalent radii plus 0.1 Å, and hollows of different stacking aren't told apart. Wavenumbers are with the slab held still, so by the reduced mass the stretch of a bond to one of its atoms is too low, by up to about half where that atom is much the lighter.", "search": "The learned potential PET-MAD relaxed 112 starts, which were made by docking it at random sites. It then tried 64 changes to the lowest. Another learned potential relaxed 144 more starts. DFT relaxed 2 of the proposed structures.", "known_errors": ["Against 9 binding energies of H, O and small molecules on Ru, Rh and Ir, derived from measurements, the mean absolute error was 0.33 eV (29% of the mean size) in rev-vdW-DF2, 0.49 (43%) in r²SCAN+rVV10, 0.33 (29%) in optB88-vdW and 0.29 (25%) in RPBE. In rev-vdW-DF2, all of them were too strong. RPBE's error is mostly that of NH₃ and two alkanes, which it binds too weakly or not at all. In rev-vdW-DF2, 7 differences between them of over 0.2 eV (0.61 on average) were 25% off, and 100% had the right sign. So rev-vdW-DF2 missed our pass mark (0.2 eV and 25%, with differences under 50% off and 85% right in sign). Trends between faces are barely tested. No measured case had a halogen, a precursor or a large ligand, or was on Mo or a compound.", "A random 75 early fragments were searched again, about three times as hard and from another seed. In rev-vdW-DF2 that found a state over 0.1 eV lower (3% of a mean formation energy) in 6 of them, by at most 0.8 eV. The larger ones among them had had about 50 to 65 starts on PET-MAD, where later ones have 112."], "first_starts_that_became_something_else_on_PET-MAD": {"SiHN(CH3)2* + H*": 11}, "formation_energy_eV": {"reaction": "2 CH4(g) + NH3(g) + SiH4(g) → SiH2N(CH3)2* + 3.5 H2(g)", "rev-vdW-DF2": -1.29, "r²SCAN+rVV10": -1.19, "optB88-vdW": -1.23, "RPBE": 0.41, "range": "1.70 eV, 165% of their mean size (0.10 eV without RPBE)", "signs": "differ, but only by RPBE's"}, "in_rev-vdW-DF2": {"bonded": "N to 1 Ti; Si to 3 Ti", "bonds_to_the_slab_Å": {"N5–Ti(s)": [2.35], "Si10–Ti(s)": [2.5, 2.5, 2.54]}, "own_bonds_Å": {"C1–N5": 1.48, "N5–C6": 1.48, "N5–Si10": 1.8, "Si10–H11": 1.56, "Si10–H12": 1.56}, "bader_charge_e": -0.67, "bader_charges_e": {"C1": 0.31, "N5": -1.42, "C6": 0.3, "Si10": 1.36}, "work_function_eV": {"clean": 4.54, "with_it": 4.06}, "d_band_centre_of_the_bonded_atoms_when_clean_eV": 0.95, "moment_of_the_cell_μB": {"clean": 2.07, "with_it": 2.15}, "largest_move_of_a_slab_atom_Å": 0.15, "wavenumbers_cm-1": "90 106 152 187 212 230 248 261 331 356 424 510 602 682 710 836 921 1021 1083 1109 1131 1221 1388 1415 1420 1435 1436 1453 1774 1816 2905 2909 2974 2977 3016 3018", "poses_and_their_eV_above_it_on_the_structures_mesh": [["N to 1 Ti; Si to 3 Ti", 0.0], ["N to 1 Ti; Si to 3 Ti; H to 3 Ti; H to 1 Ti", 0.38]], "structure_Å": "C1 0.00 0.00 3.00; H2 0.91 0.44 2.56; H3 -0.06 0.28 4.06; H4 0.08 -1.10 2.92; N5 -1.20 0.46 2.27; C6 -2.41 0.01 2.99; H7 -3.31 0.46 2.56; H8 -2.35 0.29 4.06; H9 -2.50 -1.09 2.92; Si10 -1.20 2.11 1.54; H11 0.10 2.85 1.99; H12 -2.49 2.85 1.99; Ti(s) -1.19 0.13 -0.06; Ti(s) -2.81 2.97 -0.17; Ti(s) 0.42 2.97 -0.17"}, "doubts": ["Some of these results are doubtful; see the notes after them."], "notes_on_the_results": {"doubts": ["It has no spin in r²SCAN+rVV10, which would make the slab a stronger magnet. Its energy includes rev-vdW-DF2's change with spin less the clean slab's, of -0.01 eV.", "It had the program's warning on its electronic state: unconfirmed state."]}, "run_times": ["a search for a fragment's poses with the learned potential PET-MAD (102 atoms): 680 s on 16 vCPUs (Intel Xeon).", "relaxations with a learned potential, and not DFT (102 atoms): 30 s on one shared H100.", "rev-vdW-DF2 relaxation of a slab, 3 runs (90 to 102 atoms): 360 to 1,729 s each on 16 vCPUs (AMD EPYC, Intel Xeon).", "rev-vdW-DF2 single point on a slab, with a search for lower electronic states, 4 runs (90 to 102 atoms): 38 to 9,352 s each on 16 vCPUs (AMD EPYC, Intel Xeon).", "r²SCAN+rVV10 single point on a slab, with a search for lower electronic states, 2 runs (90 to 102 atoms): 268 to 334 s each on 16 vCPUs (AMD EPYC, Intel Xeon).", "optB88-vdW single point on a slab, with a search for lower electronic states (90 atoms): 889 s on 16 vCPUs (AMD EPYC).", "RPBE single point on a slab, with a search for lower electronic states (90 atoms): 1,175 s on 16 vCPUs (AMD EPYC).", "rev-vdW-DF2 single point on a slab, with a search for lower electronic states (102 atoms): 1,549 s on 32 vCPUs (Intel Xeon).", "rev-vdW-DF2 force constants of an adsorbate by finite differences in the DFT code, 2 runs (102 atoms): 1,804 to 1,809 s each on 16 vCPUs (AMD EPYC).", "optB88-vdW single point on a slab, with a search for lower electronic states (102 atoms): 1,633 s on 32 vCPUs (AMD EPYC).", "RPBE single point on a slab, with a search for lower electronic states (102 atoms): 857 s on 32 vCPUs (Intel Xeon)."]}